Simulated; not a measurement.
{"formula": "Y2PdAl8", "space_group": "P4/mmm", "property": "plasma frequency and Fermi velocity", "method": {"name": "r²SCAN", "program": "The DFT code and BoltzTraP2 26.3.1", "known_error": "In our tests on 28 metals, its plasma frequencies missed the measured ones by 13% in the median and were mostly too high, most of all in the magnets Fe and FeSn, at 1.7 and 2.6 times the measured."}, "notes": ["BoltzTraP2 interpolated the bands from 252 irreducible k-points. The sums over the Fermi surface are at 300 K, without spin–orbit coupling. The plasma frequency is Drude's, unscreened. All electrons are taken to have one mean free path λ, which isn't calculated. Correlations that make electrons heavier are left out."], "structure": {"cell": {"a": 4.285, "c": 11.123}, "sites": [["Y", "2g", 0, 0, 0.3115], ["Pd", "1a", 0, 0, 0], ["Al", "2e", 0, 0.5, 0.5], ["Al", "2h", 0.5, 0.5, 0.3034], ["Al", "4i", 0, 0.5, 0.1243]], "relaxed_in": "r²SCAN", "starting_structure": "a calculated one from the Alexandria database"}, "values": {"plasma_frequency_eV": 4.89, "rms_fermi_velocity_1e5_m_per_s": 7.78, "resistivity_times_mean_free_path_1e-16_ohm_m2": 17.0, "lowest_plasma_frequency_eV": 3.05, "highest_plasma_frequency_eV": 5.58, "resistivity_times_mean_free_path_along_best_axis_1e-16_ohm_m2": 13.5, "resistivity_times_mean_free_path_along_worst_axis_1e-16_ohm_m2": 34.6}, "ground_state": {"method": "r²SCAN", "program": "dft", "energy_above_hull_meV_per_atom": 33, "magnetic_order": "none"}, "notes_on_the_results": {"notes": ["The plasma frequency is 5.58 eV in the ab plane and 3.05 along c, with a root mean square of 4.89. On their own k-mesh, these sums have 0.28 states per eV and atom at the Fermi level.", "The resistivity times λ is 13.5 × 10⁻¹⁶ Ω m² in the ab plane and 34.6 along c, with a harmonic mean of 17.0."]}, "run_times": {"this_property": ["r²SCAN single point with band energies (11 atoms, 256 k-points, bands at 50 k-points): 12 s on 4 vCPUs (AMD EPYC).", "r²SCAN single point with band energies, 4 runs (11 atoms, 256 k-points): from 7 s (bands at 105 k-points) to 12 s (bands at 320 k-points) on 16 vCPUs (AMD EPYC), summing to 36 s.", "BoltzTraP2, band interpolation and Boltzmann transport, 3 runs (11 atoms, 6 bands): from 9 s (50 irreducible k-points) to 9 s (252 irreducible k-points) on 4 vCPUs (AMD EPYC), summing to 27 s.", "Together these used 12 vCPU-minutes."]}}